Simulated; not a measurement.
{"formula": "K2AgVCl6", "space_group": "C2/m", "property": "band gap", "method": {"name": "HSE06, without phonons or spin–orbit coupling", "program": "dft", "known_error": "In our tests on 44 magnetic insulators of 3d metals, HSE06 missed the measured gap, mostly an edge of absorption, by 0.7 eV on average, and was usually too wide."}, "notes": ["Whether the gap is direct is judged in the zone of the magnetic cell, which is twice as large as the crystal's primitive cell and folds its bands.", "Excitations within a partly filled d shell can absorb light far below this gap.", "The remaining notes are on the crystal's structure and ground state.", "r²SCAN+U+rVV10 can choose the wrong magnetic order, or give one to a crystal that really has none.", "With a U, an order of the d orbitals can distort a crystal far more than it really does."], "caution": "The crystal's structure or ground state is in some doubt; see the notes after the results.", "values": {"band_gap_eV": 2.63, "gap_type": "indirect, but nearly direct", "least_direct_gap_eV": 2.65, "sizes_of_the_largest_moments_within_atomic_spheres_μB": {"V": 1.75}}, "structure": {"cell": {"a": 11.605, "b": 6.84, "c": 6.613, "beta": 103.7}, "sites": [["K", "4i", 0.328, 0, 0.2625], ["Ag", "2a", 0, 0, 0], ["V", "2c", 0, 0, 0.5], ["Cl", "4i", 0.1716, 0, 0.7985], ["Cl", "8j", 0.088, 0.2458, 0.3302]], "relaxed_in": "r²SCAN+U+rVV10 (U = 1 eV on V)", "starting_structure": "a calculated one, made by putting other elements into a structure from the Materials Project or the Crystallography Open Database and relaxing it with the learned potential PET-OMat"}, "ground_state": {"method": "r²SCAN+U+rVV10", "program": "dft", "energy_above_hull_meV_per_atom": 22, "band_gap_eV": 1.26, "magnetic_order": "antiferromagnetic", "kind_of_order_is_decided_in_this_method": false}, "notes_on_the_results": {"notes": ["The remaining notes are on the crystal's structure and ground state.", "The crystal's relaxation began in space group P-3m1 with 10 atoms in the primitive cell, and didn't keep that symmetry.", "Another structure of this formula, one from Alexandria in space group P-1, lies 17 meV per atom below the crystal.", "The magnetic order is undecided, since the lowest states are too close to rank with confidence.", "The gap depends on the order: in r²SCAN+U+rVV10 and on the same k-points, another state, with a net moment of 2.0 μB per formula unit, has a gap that is 0.06 eV narrower."]}, "run_times": {"this_property": ["HSE06 single point with band energies (20 atoms, 18 k-points, bands at 6 k-points, spin-polarised): 2.9 min on 16 vCPUs (Intel Xeon)."]}}